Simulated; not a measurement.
{"formula": "Na(BF4)2", "space_group": "C2/m", "property": "relaxed structure and formation energy", "method": {"name": "r²SCAN+rVV10", "program": "dft", "known_error": "On crystals of molecules or chains in our tests, it missed measured formation enthalpies by 0.07 eV per atom and volumes by 3% on average; but in 131 F-rich crystals, r²SCAN+rVV10, mostly without a U, made every volume smaller than the measured one, by 6% on average. Its competing phases and elements may have used any of our builds. Put on one zero, their energies agreed within 0.13 meV per atom in nine of ten, but about one magnetic run in fifty ended in another state."}, "notes": ["DFT took every step of the relaxation. No distortion of lower symmetry was looked for, except any that an order of spins or orbitals brings, so the crystal may be unstable against one.", "The hull is built from a list of measured and predicted phases of these elements, in the same method. Most of those were relaxed by a learned potential and then loosely by DFT, which in a few left the potential's cell as it was.", "A label such as F1 counts that element's sites, in the structure's order.", "The formation energy is relative to bcc Na, α-rhombohedral B and F₂ molecules.", "Our list of phases has no other structure of this formula, so none was compared.", "Where the moments lie on non-metals, the gap in r²SCAN+rVV10 can be far narrower than a hybrid functional's.", "r²SCAN+rVV10 can choose the wrong magnetic order, or give one to a crystal that really has none."], "caution": "Some of these results are doubtful; see the notes after them.", "values": {"formation_energy_eV_per_atom": -2.778, "energy_above_hull_meV_per_atom": 75, "cohesive_energy_eV_per_atom": 4.67, "band_gap_eV": 1.12, "gap_is_direct": false, "least_direct_gap_eV": 1.15, "density_g_per_cm3": 2.46, "volume_Å3_per_atom": 12.08, "magnetic_order": "ferromagnetic", "kind_of_order_is_decided_in_this_method": false, "net_moment_μB_per_formula_unit": 1.0, "dimensions_of_bonding": 1, "is_polar": false, "nearest_neighbours_Å": {"B–F": 1.37, "Na–F": 2.29}, "neighbours": {"Na": "6 F (2 at 2.29 and 4 at 2.41 Å)", "B": "4 F (2 at 1.37, 1 at 1.38 and 1 at 1.50 Å)", "F1": "1 B at 1.38 Å and 1 Na at 2.29 Å", "F2": "1 B at 1.50 Å", "F3": "1 B at 1.37 Å and 1 Na at 2.41 Å"}, "lowest_mixture_of_other_formulas": [{"formula": "NaBF4", "space_group": "Cmcm", "share_of_atoms": 0.545, "formation_energy_eV_per_atom": -3.205, "structure_is_from": "the Materials Project"}, {"formula": "BF3", "space_group": "P2_1/c", "share_of_atoms": 0.364, "formation_energy_eV_per_atom": -3.015, "structure_is_from": "the Materials Project"}, {"formula": "F2", "space_group": "Cmce", "share_of_atoms": 0.091, "formation_energy_eV_per_atom": -0.092, "structure_is_from": "the Materials Project"}], "energy_above_that_mixture_meV_per_atom": 75, "lower_form_from_a_second_start": {"space_group": "R-3m", "cell": {"a": 6.392, "c": 10.933}, "sites": [["Na", "3a", 0, 0, 0], ["B", "6c", 0, 0, 0.3308], ["F", "6c", 0, 0, 0.2053], ["F", "18h", 0.118, 0.882, 0.6222]]}}, "structure": {"cell": {"a": 7.059, "b": 7.386, "c": 5.47, "beta": 111.25}, "sites": [["Na", "2a", 0, 0, 0], ["B", "4i", 0.2549, 0, 0.6853], ["F", "4i", 0.2282, 0, 0.4235], ["F", "4i", 0.482, 0, 0.8118], ["F", "8j", 0.1836, 0.1528, 0.7656]], "relaxed_in": "r²SCAN+rVV10", "before_relaxation": {"source": "a calculated one from the Alexandria database", "space_group": "C2/m", "cell": {"a": 7.573, "b": 8.028, "c": 5.438, "beta": 109.65}, "sites": [["Na", "2a", 0, 0, 0], ["B", "4i", 0.2551, 0, 0.6909], ["F", "4i", 0.2231, 0, 0.4204], ["F", "4i", 0.4634, 0, 0.7958], ["F", "8j", 0.1871, 0.142, 0.7742]]}}, "notes_on_the_results": {"notes": ["The lowest orders that were compared lie within 1 meV per magnetic atom of each other, so in this method the crystal would order only below about 10 K, if at all, unless other pairs of spins couple more strongly.", "Through its 6 F, Na shares edges with 2 B, and corners with 2 B. Through its 4 F, B shares an edge with 1 Na, and a corner with 1 Na.", "The strongest bonds, judged by their lengths, form chains, and the shortest contact between those is F–F at 1.98 Å.", "Started from a learned potential's guess instead, DFT relaxes the crystal into another form, with space group R-3m and 11.72 Å³ per atom, which is 11 meV per atom lower, and which the energy above the hull doesn't count. That form is ferromagnetic, with moments of up to 0.14 μB within atomic spheres.", "Neighbours in that form: Na has 8 F (2 at 2.24 and 6 at 2.43 Å). B has 4 F (1 at 1.37 and 3 at 1.40 Å). F1 has 1 B at 1.37 Å and 1 Na at 2.24 Å. F2 has 1 B at 1.40 Å and 1 Na at 2.43 Å.", "The other values and the later notes are of the crystal, and not of that form.", "The magnetic order is undecided, since the lowest states are too close to rank with confidence.", "The band gap is indirect, from the zone-boundary point k = (0, 0, 0.5) to the zone-boundary point k = (0, 1, 0). Both edges of the gap belong to the minority spin. The least direct gap within one spin lies at Γ. Here k is in the reciprocal axes of the conventional cell."]}, "run_times": {"relaxation_and_ground_state": ["The learned potential PET-MAD, first guess at the structure, which DFT may not use (11 atoms): 17 s on 4 vCPUs (AMD EPYC).", "r²SCAN+rVV10 single point, 15 runs: from 4 s (11 atoms, 45 k-points, light settings) to 15 s (11 atoms, 100 k-points, spin-polarised) on 4 vCPUs (Intel Xeon), summing to 2.3 min.", "r²SCAN+rVV10 single point, 16 runs (spin-polarised, light settings): from 3 s to 19 s (both of those: 11 atoms, 144 k-points) on 16 vCPUs, summing to 1.8 min.", "r²SCAN+rVV10 relaxation, 12 runs: from 6 s (11 atoms, 84 k-points, spin-polarised, 7 steps) to 49 s (11 atoms, 288 k-points, spin-polarised, 23 steps) on 16 vCPUs, summing to 3.4 min.", "r²SCAN+rVV10 single point (11 atoms, 45 k-points, spin-polarised, light settings): 27 s on 4 vCPUs (Intel Xeon).", "r²SCAN+rVV10 single point (11 atoms, 147 k-points, spin-polarised, light settings): 16 s on 16 vCPUs (Intel Xeon).", "r²SCAN+rVV10 single point with band energies, 2 runs (11 atoms, 288 k-points, spin-polarised): 11 s (bands at 115 k-points) and 29 s (bands at 16 k-points) on 16 vCPUs (Intel Xeon).", "Together these used 1.8 vCPU-hours."]}}